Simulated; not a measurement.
{"formula": "La6AmO12", "space_group": "R-3", "property": "magnetic ordering temperature, exchange couplings and magnons", "method": {"name": "r²SCAN fit to collinear orders' energies, with a classical Monte Carlo", "program": "The DFT code and UppASD 6.0.2", "known_error": "Our tests had too few crystals with such spins to give its error."}, "notes": ["These values belong to the calculated collinear order, which may well not be the real one, and another order would have others.", "The couplings are from the energies of collinear orders, with the relaxed crystal held. 6 runs were made, in cells of up to 38 atoms. The k-meshes have 36 to 50 points.", "The Curie–Weiss temperature is much rougher than an ordering temperature, and can have the wrong sign where couplings compete.", "With the same couplings, quantum spins S would have mean-field and Curie–Weiss temperatures (S + 1)/S times as large as these classical ones.", "The remaining notes are on the crystal's structure and ground state.", "Nearly all the compounds of Am from which the hull is built are copies of like elements' compounds, so a missing competing phase is likelier than usual.", "A partly filled 5f shell has several states in r²SCAN, and a calculation can end in one that is up to 0.1 eV per atom above the lowest, with another gap and another ranking of the magnetic orders. In our tests against measurement, r²SCAN bound trivalent americium too weakly, by about 0.8 eV for each Am atom, and tetravalent by 0.4. So it can make americium divalent where it really isn't.", "r²SCAN puts the filled 5f levels of americium too high and the empty ones too low, so the real gap may be much wider than r²SCAN's, as it was by 1.5 to 2 eV in our tests of three dioxides.", "r²SCAN can choose the wrong magnetic order, or give one to a crystal that really has none."], "caution": "Some of these results are doubtful; see the notes after them.", "values": {"neel_temperature_K": null}, "structure": {"cell": {"a": 10.436, "c": 10.015}, "sites": [["La", "18f", 0.0447, 0.254, 0.6465], ["Am", "3a", 0, 0, 0], ["O", "18f", 0.0359, 0.2264, 0.4035], ["O", "18f", 0.0423, 0.1893, 0.8933]], "relaxed_in": "r²SCAN", "starting_structure": "a guess, made by putting other elements into another crystal's structure, with its cell estimated from like compounds, by learned potentials and a fit to DFT's volumes"}, "ground_state": {"method": "r²SCAN", "program": "dft", "energy_above_hull_meV_per_atom": 0, "magnetic_order": "antiferromagnetic", "kind_of_order_is_decided_in_this_method": false}, "notes_on_the_results": {"notes": ["Because of the f moments of Am, none of the figures below is given as a value.", "They are fitted to E = −Σ J e·e over pairs of unit vectors, so a positive J favours parallel spins. There are 2 couplings, out to 9.0 Å, which take in those of longer bonds. The fit misses the energies by 0.01 meV per spin, where those energies span 0.31 meV per spin. The spins are Am 3.0 μB, by the orders' net moments. Spin–orbit coupling is left out, and the functional describes the f moments of Am badly, so what follows may be far from the truth.", "The chief couplings in meV, each with the first atom's number of such neighbours and how their spins lie: Am–Am −0.05 (6 at 6.89 Å, opposed), +0.01 (6 at 8.99 Å, parallel).", "All of one atom's couplings add up to: Am +0.40 meV. In such a sum each counts as positive where it favours this order. In the model, parallel spins lie 0.31 meV per spin above this order, with the structure held.", "In the model this order is stable against every small turn, so no spiral, canting or other order lies lower.", "In a classical Monte Carlo (UppASD) it orders at 1.2 K, against 1.5 K in mean field. The Curie–Weiss temperature is −0.88 K for these classical spins.", "Magnons, by UppASD's linear spin-wave theory without anisotropy: their band is 0.32 meV wide, and long waves travel at 0.15 km/s.", "The remaining notes are on the crystal's structure and ground state.", "The ground state's moments on americium are the spins alone, without the orbital moments that spin–orbit coupling brings. The real moments on americium, and their order, may be quite different, or they may vanish.", "The magnetic order is undecided, since the lowest states are too close to rank with confidence.", "The gap depends on the order: in r²SCAN and on the same k-points, another state, with a net moment of 3.0 μB per formula unit, has a gap that is 0.08 eV narrower.", "The ground state's band edges weren't searched for again with spin–orbit coupling, so its gap with that may be too wide."]}, "run_times": {"this_property": ["r²SCAN single point, 6 runs (38 atoms, spin-polarised): from 31 s (50 k-points) to 97 s (36 k-points) on 16 vCPUs, summing to 6.6 min.", "UppASD, classical Heisenberg Monte Carlo temperature scan with the model's ground state and spin waves (2 spins and 12 couplings per cell, supercells of some thousands of spins): 15 s on 16 vCPUs (Intel Xeon).", "Together these used 1.8 vCPU-hours."]}}